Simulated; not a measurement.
{"formula": "HfFeBC", "space_group": "P4/nmm", "property": "magnetic ground state among collinear orders", "method": {"name": "r²SCAN", "program": "dft", "known_error": "On metals of V to Ni other than oxides and halides in our tests, it told rightly whether a magnet has a net moment or is an antiferromagnet in 82 of 96, made strong magnets' net moments 14% too large on average, and gave moments to 13 of 22 that have no magnetic order. Its competing phases and elements may have used any of our builds. Put on one zero, their energies agreed within 0.13 meV per atom in nine of ten, but about one magnetic run in fifty ended in another state."}, "notes": ["The moments are spins alone, and a site's is that within a sphere whose radius is about 0.4 of its atom's shortest bond.", "The values with spin–orbit coupling rest on a further run, with no atom moved and the spins started along c. All the others leave it out.", "r²SCAN puts the magnetic metals Cr, Fe and Co too low in energy beside many of their compounds, so one that has been made can seem unstable, most of all where that element is among its competing phases.", "Plain r²SCAN's moments in the antiferromagnetic metals that we tested were about right where the measured ones are large, but 1 to 2 μB too high where those are about 2 μB or less. Plain r²SCAN also gives moments, small or large, to many metals that have no magnetic order."], "caution": "Some of these results are doubtful; see the notes after them.", "structure": {"origin_choice": 2, "cell": {"a": 3.321, "c": 7.659}, "sites": [["Hf", "2c", 0.25, 0.25, 0.3444], ["Fe", "2a", 0.75, 0.25, 0], ["B", "2c", 0.25, 0.25, 0.8302], ["C", "2c", 0.25, 0.25, 0.6306]], "relaxed_in": "r²SCAN", "starting_structure": "a guess, made by putting other elements into a structure that a learned potential had relaxed, and scaling its cell"}, "values": {"magnetic_order": "antiferromagnetic", "kind_of_order_is_decided_in_this_method": true, "net_moment_μB_per_formula_unit": 0.0, "site_moments_μB": {"Fe": [1.74, -1.74], "B": [0.06, -0.06]}, "with_spin_orbit": {"sizes_of_spin_moments_μB": {"Fe": 1.73}}, "without_it_on_the_same_k_points": {"sizes_of_spin_moments_μB": {"Fe": 1.73}}, "list_of_orders": [{"order": "the ground state's order (spins opposed in none of the Fe–Fe pairs at 2.34 Å, none at 3.31 Å and all at 7.69 Å)", "energy_meV_per_magnetic_atom": -33}, {"order": "spins opposed in none of the Fe–Fe pairs at 2.34 Å, none at 3.31 Å and half at 7.69 Å", "energy_meV_per_magnetic_atom": -20}, {"order": "parallel spins", "energy_meV_per_magnetic_atom": 0}, {"order": "spins opposed in 1/4 of the Fe–Fe pairs at 2.34 Å, half at 3.31 Å and all at 7.69 Å", "energy_meV_per_magnetic_atom": 50}, {"order": "spins opposed in all of the Fe–Fe pairs at 2.34 Å, none at 3.31 Å and all at 7.69 Å (1.3 μB on Fe)", "energy_meV_per_magnetic_atom": 334}]}, "ground_state": {"method": "r²SCAN", "program": "dft", "energy_above_hull_meV_per_atom": 129}, "notes_on_the_results": {"notes": ["By their coarse meshes of k-points, the list's energies can be several meV off.", "Spins are parallel out to 7.43 Å, and opposed in all of the Fe–Fe pairs at 7.66 Å and in all at 8.01 Å. The spins form alternating (001) layers, 7.7 Å apart.", "This is the lowest state found from 17 collinear starts. The list's distances and energies, per Fe, are from rougher runs with fewer k-points, on the structure relaxed from parallel spins. With the two compared states relaxed and with the full k-points, this state lies 37 meV per Fe below parallel spins. The list leaves out further states, from +132 up."]}}